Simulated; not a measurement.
{"material": "amorphous SiO₂/largely crystalline HfO₂ with an oxide layer of 75% Ga and 25% Mo", "family": "dipole layers between amorphous silica and largely crystalline hafnia", "design": {"dopant": "Mo", "codopant": "Ga", "share": 75}, "added_cations_1e14_per_cm2": {"Ga": 5.44, "Mo": 1.81}, "method": "Learned potentials made this structure. NEP89 quenched the two films, and PET-MAD relaxed them, and then, with every mass set to 25 u, melted the middle of the stack at 5000 K, held it at 3200 K for 4.5 ps, cooled it to 1400 K in 9 ps and then to 100 K, and relaxed it. r²SCAN at 500 eV (PAW, Γ point, dipole correction) then relaxed it for up to 12 steps, towards 0.12 eV/Å. Atoms tagged 0 stayed where the potentials put them, and those tagged 2 moved as one body. The undoped stacks' and crystalline oxides' values were calculated beforehand in the DFT code, with the same PAW files. A threshold shift is the vacuum step of a blank, which is the same stack with a layer of HfO₂, less this stack's.", "check_against_measurements": "This method missed its check: for six elements, differences between mean shifts were 0.32 V off, where 0.25 was allowed and predicting no change gives 0.44. That supports a large change's direction, and not its size. The other quantities are unchecked. No measured shift was compared for Ga. No measured shift was compared for Mo.", "limits": "There is no silicon channel, gate metal or fixed charge, and the layer was put at the interface by hand. The potentials have no explicit long-range electrostatics. PET-MAD's energies favour large dipoles more than r²SCAN's do, so it probably exaggerates differences between layers. The slab's free faces can set its gap. The melt's height is fixed by an assumed volume for each oxide, which the added thickness mostly repeats.", "note": "This is one small glass. Its step scatters from glass to glass by 0.6 to 1.2 V, depending on the layer, so only the mean of many is a prediction. A state's shares are as the DFT code divides it among the atoms, and another division would give other shares.", "zero_of_the_shifts": "The blank only adds HfO₂ to HfO₂, which should shift nothing, yet its vacuum step lies 0.26 ± 0.05 V from that of the stack with no layer, for an unknown cause. So the zero of these shifts is unsure by about that much, and those from the blank were mostly more negative than the measured ones.", "threshold_shift_of_all_cells_V": {"mean": 0.204, "standard_error": 0.068, "cells": 126, "mean_from_the_stack_with_no_layer": 0.467}, "r2SCAN": {"vacuum_step_hafnia_less_silica_eV": -0.429, "slab_gap_eV": 2.572, "highest_filled_state_shares": {"O": 0.94, "Si": 0.0, "Hf": 0.05, "Mo": 0.0, "Ga": 0.0}, "lowest_empty_state_shares": {"O": 0.4, "Si": 0.0, "Hf": 0.01, "Mo": 0.56, "Ga": 0.02}, "threshold_shift_V": -1.064, "largest_force_left_eV_per_angstrom": 0.082, "dopants": {"Ga": {"effective_coordination_number": 4.15, "oxygen_bond_angstrom": 1.862, "share_of_its_oxygens_on_Si": 0.24, "share_of_its_oxygens_on_Hf": 0.67}, "Mo": {"effective_coordination_number": 3.71, "oxygen_bond_angstrom": 1.763, "share_of_its_oxygens_on_Si": 0.0, "share_of_its_oxygens_on_Hf": 0.29}}, "Si_O_Si_bridges": 44, "oxygens_on_one_Si": 8, "O_O_bonds": 0}, "HSE06_on_that_structure": {"vacuum_step_hafnia_less_silica_eV": -0.499, "slab_gap_eV": 3.626}, "structure_from_the_learned_potentials": {"cell_angstrom": [10.5, 10.5, 29.0], "elements": "O Si Si O O Si Si O O Si O O Si O O O O O Si O O O O O O O O O Si O O Si O O O Si Si O O O Si O O O Si O O Si O O Si Si Si O Si O O O O Si O O Si Si Si O Si Si O O O O Hf Hf O Hf Hf O O O Hf Hf O O O O O O O O O O Hf O O O Hf Hf Hf O O O O O O Hf O Hf O O O O O O O O O Hf Hf Hf O O O Hf O O O Hf O O Hf Hf Hf O O Hf O O Hf O O Hf O Hf O Mo O Ga O O O O O O Ga O Ga O Ga O O O Ga Ga O Mo O", "tags": "10001011111010010011000010101010111011110000100001011100011010100010011012111211221212221212222112122111222112121122222121111112121121222211112211111111111111111111111", "positions_angstrom": [[10.342, 0.038, 10.012], [2.773, 7.508, 6.058], [5.548, 6.995, 6.862], [3.584, 1.217, 7.803], [2.574, 2.067, 10.088], [3.217, 6.475, 8.568], [10.344, 4.97, 10.562], [2.901, 9.513, 15.963], [3.989, 10.298, 10.123], [4.567, 9.524, 16.304], [8.251, 2.526, 9.179], [2.497, 7.604, 7.657], [4.421, 9.904, 11.678], [8.548, 8.969, 5.9], [0.393, 4.509, 6.636], [0.033, 8.98, 12.164], [6.854, 7.806, 7.374], [10.115, 5.268, 8.999], [3.813, 1.234, 9.397], [4.348, 8.267, 11.834], [9.142, 8.653, 8.47], [6.147, 5.694, 6.1], [2.276, 0.732, 5.67], [8.913, 0.657, 7.437], [1.329, 4.344, 10.833], [10.33, 0.14, 5.293], [0.669, 1.081, 12.396], [8.212, 4.478, 7.344], [10.229, 0.004, 11.674], [4.796, 1.503, 5.52], [9.179, 4.004, 11.141], [2.027, 4.667, 6.59], [3.118, 6.698, 10.151], [8.658, 0.1, 12.067], [5.163, 2.09, 9.734], [0.05, 9.358, 8.89], [5.338, 3.696, 9.529], [3.441, 0.089, 12.722], [5.976, 10.321, 11.924], [1.858, 7.272, 12.262], [6.69, 4.342, 6.801], [7.545, 0.778, 5.176], [4.416, 7.71, 5.906], [2.776, 3.269, 6.18], [7.297, 0.519, 11.334], [5.593, 3.934, 7.943], [2.401, 5.958, 5.622], [9.656, 5.201, 7.452], [9.346, 6.672, 6.841], [7.286, 2.136, 11.594], [8.824, 0.057, 5.905], [2.699, 3.472, 10.895], [0.565, 7.743, 11.322], [0.849, 8.218, 9.794], [1.202, 10.078, 5.998], [2.55, 5.073, 8.078], [4.798, 6.534, 8.222], [10.186, 6.393, 11.316], [3.988, 4.264, 10.249], [6.364, 1.635, 5.934], [6.631, 4.275, 10.322], [6.475, 1.238, 7.516], [7.871, 3.249, 10.588], [3.366, 1.736, 6.287], [7.773, 1.135, 8.499], [0.888, 9.844, 7.588], [3.395, 6.988, 11.707], [8.456, 7.984, 7.166], [6.737, 3.186, 5.688], [3.63, 5.742, 12.749], [7.393, 0.168, 9.737], [1.851, 8.677, 5.404], [1.821, 5.716, 14.023], [4.546, 2.175, 23.398], [6.385, 2.773, 16.65], [8.367, 2.744, 19.641], [8.017, 8.914, 19.591], [2.794, 1.027, 23.822], [2.229, 1.686, 14.998], [9.134, 7.225, 19.457], [2.792, 10.092, 22.294], [6.298, 10.091, 22.293], [8.168, 6.338, 13.928], [4.545, 3.428, 21.816], [8.101, 4.066, 18.325], [6.297, 8.718, 23.763], [9.796, 8.717, 23.774], [8.056, 8.68, 21.811], [4.379, 2.001, 18.063], [2.793, 6.279, 23.823], [6.371, 7.55, 19.695], [4.545, 0.703, 22.007], [9.793, 4.837, 22.299], [8.045, 5.956, 22.003], [6.296, 1.026, 23.821], [6.245, 10.075, 20.064], [1.428, 0.703, 19.416], [4.545, 7.426, 23.394], [4.577, 3.342, 19.638], [1.037, 8.68, 21.811], [8.047, 3.43, 21.814], [4.15, 4.54, 17.877], [1.924, 1.139, 17.545], [2.899, 4.351, 15.066], [1.044, 0.707, 22.005], [2.792, 4.839, 22.301], [4.544, 5.953, 22.008], [0.991, 3.843, 19.627], [9.662, 4.499, 20.263], [6.297, 3.468, 23.769], [6.299, 2.188, 19.727], [8.047, 0.706, 22.002], [7.672, 9.42, 17.701], [2.847, 9.975, 20.204], [1.044, 3.428, 21.818], [2.791, 8.719, 23.762], [6.295, 6.278, 23.821], [8.047, 2.173, 23.396], [6.295, 4.84, 22.298], [4.564, 8.551, 19.761], [4.546, 8.678, 21.811], [8.097, 1.289, 18.134], [0.117, 4.802, 13.726], [5.144, 6.247, 16.326], [2.981, 7.369, 19.836], [9.938, 9.741, 20.102], [1.028, 5.94, 18.975], [8.047, 7.426, 23.394], [7.802, 0.786, 15.22], [9.791, 3.465, 23.772], [7.563, 5.804, 19.087], [0.716, 7.763, 19.758], [1.042, 7.426, 23.395], [2.922, 4.659, 20.203], [9.792, 6.274, 23.823], [9.795, 10.088, 22.296], [9.795, 1.022, 23.824], [1.043, 5.954, 22.007], [6.053, 0.772, 18.24], [1.522, 3.758, 17.666], [2.509, 2.254, 19.893], [2.952, 2.897, 16.79], [2.795, 3.468, 23.774], [1.044, 2.173, 23.4], [10.307, 10.203, 16.01], [6.701, 2.184, 15.095], [1.411, 7.085, 15.236], [1.468, 0.313, 15.981], [4.694, 9.511, 17.974], [1.131, 8.73, 18.122], [6.146, 4.776, 20.157], [10.351, 2.071, 19.532], [5.364, 0.418, 16.095], [7.908, 3.426, 14.428], [1.988, 7.995, 16.68], [9.319, 5.352, 16.185], [4.335, 4.1, 13.808], [5.481, 5.119, 14.783], [2.906, 5.846, 18.698], [3.362, 6.887, 17.213], [6.718, 6.229, 17.395], [5.24, 2.431, 14.011], [2.305, 1.426, 13.158], [8.745, 0.111, 16.772], [3.006, 3.114, 12.485], [8.964, 5.001, 14.577], [5.134, 8.157, 15.673]]}, "structure_after_r2SCAN": {"cell_angstrom": [10.5, 10.5, 29.0], "elements": "O Si Si O O Si Si O O Si O O Si O O O O O Si O O O O O O O O O Si O O Si O O O Si Si O O O Si O O O Si O O Si O O Si Si Si O Si O O O O Si O O Si Si Si O Si Si O O O O Hf Hf O Hf Hf O O O Hf Hf O O O O O O O O O O Hf O O O Hf Hf Hf O O O O O O Hf O Hf O O O O O O O O O Hf Hf Hf O O O Hf O O O Hf O O Hf Hf Hf O O Hf O O Hf O O Hf O Hf O Mo O Ga O O O O O O Ga O Ga O Ga O O O Ga Ga O Mo O", "tags": "10001011111010010011000010101010111011110000100001011100011010100010011012111211221212221212222112122111222112121122222121111112121121222211112211111111111111111111111", "positions_angstrom": [[10.315, 0.05, 9.98], [2.773, 7.508, 6.058], [5.548, 6.995, 6.862], [3.584, 1.217, 7.803], [2.539, 2.127, 10.008], [3.217, 6.475, 8.568], [10.323, 5.008, 10.563], [2.764, 9.629, 15.659], [3.953, 10.326, 10.1], [4.437, 9.642, 15.979], [8.255, 2.526, 9.172], [2.497, 7.604, 7.657], [4.391, 9.952, 11.656], [8.548, 8.969, 5.9], [0.393, 4.509, 6.636], [0.063, 9.023, 12.143], [6.854, 7.806, 7.374], [10.115, 5.268, 8.999], [3.793, 1.264, 9.392], [4.329, 8.323, 11.813], [9.142, 8.653, 8.47], [6.147, 5.694, 6.1], [2.276, 0.732, 5.67], [8.913, 0.657, 7.437], [1.32, 4.419, 10.788], [10.33, 0.14, 5.293], [0.621, 1.15, 12.301], [8.212, 4.478, 7.344], [10.202, 0.03, 11.642], [4.796, 1.503, 5.52], [9.17, 4.029, 11.134], [2.027, 4.667, 6.59], [3.111, 6.738, 10.13], [8.634, 0.054, 12.035], [5.145, 2.108, 9.747], [0.05, 9.358, 8.89], [5.335, 3.707, 9.528], [3.391, 0.148, 12.667], [5.943, 10.363, 11.904], [1.857, 7.293, 12.219], [6.69, 4.342, 6.801], [7.545, 0.778, 5.176], [4.416, 7.71, 5.906], [2.776, 3.269, 6.18], [7.282, 0.514, 11.319], [5.593, 3.934, 7.943], [2.401, 5.958, 5.622], [9.656, 5.201, 7.452], [9.346, 6.672, 6.841], [7.314, 2.129, 11.581], [8.824, 0.057, 5.905], [2.672, 3.528, 10.818], [0.564, 7.778, 11.304], [0.866, 8.234, 9.777], [1.202, 10.078, 5.998], [2.55, 5.073, 8.078], [4.798, 6.534, 8.222], [10.167, 6.443, 11.287], [3.979, 4.308, 10.192], [6.364, 1.635, 5.934], [6.632, 4.272, 10.316], [6.475, 1.238, 7.516], [7.875, 3.254, 10.58], [3.366, 1.736, 6.287], [7.773, 1.135, 8.499], [0.888, 9.844, 7.588], [3.403, 7.037, 11.675], [8.456, 7.984, 7.166], [6.737, 3.186, 5.688], [3.647, 5.777, 12.664], [7.376, 0.166, 9.722], [1.851, 8.677, 5.404], [1.75, 5.73, 13.889], [4.378, 2.363, 23.064], [6.254, 2.793, 16.412], [8.19, 2.906, 19.313], [7.854, 9.092, 19.274], [2.626, 1.215, 23.488], [2.121, 1.81, 14.827], [9.01, 7.432, 19.155], [2.624, 10.28, 21.961], [6.13, 10.279, 21.959], [8.069, 6.302, 13.33], [4.377, 3.616, 21.482], [7.932, 4.209, 17.975], [6.129, 8.906, 23.429], [9.627, 8.905, 23.44], [7.888, 8.868, 21.478], [4.209, 2.129, 17.781], [2.625, 6.467, 23.489], [6.235, 7.713, 19.41], [4.377, 0.891, 21.673], [9.625, 5.025, 21.965], [7.877, 6.144, 21.669], [6.128, 1.214, 23.487], [6.068, 10.238, 19.738], [1.225, 0.892, 19.169], [4.377, 7.614, 23.061], [4.432, 3.503, 19.328], [0.869, 8.868, 21.478], [7.879, 3.618, 21.48], [4.011, 4.71, 17.6], [1.706, 1.268, 17.294], [2.9, 4.428, 14.903], [0.876, 0.895, 21.672], [2.624, 5.027, 21.967], [4.376, 6.141, 21.674], [0.807, 4.054, 19.286], [9.45, 4.747, 19.903], [6.128, 3.656, 23.435], [6.145, 2.341, 19.389], [7.879, 0.894, 21.669], [7.48, 9.541, 17.372], [2.665, 10.163, 19.878], [0.876, 3.616, 21.485], [2.623, 8.907, 23.429], [6.127, 6.466, 23.488], [7.879, 2.361, 23.063], [6.127, 5.028, 21.964], [4.43, 8.697, 19.433], [4.378, 8.866, 21.478], [7.982, 1.383, 17.854], [0.046, 4.82, 13.627], [5.069, 6.367, 16.125], [2.804, 7.562, 19.6], [9.782, 9.949, 19.774], [0.89, 6.141, 18.632], [7.878, 7.614, 23.06], [7.661, 0.828, 14.909], [9.623, 3.654, 23.439], [7.504, 5.945, 18.84], [0.584, 7.961, 19.454], [0.874, 7.615, 23.062], [2.756, 4.839, 19.886], [9.624, 6.462, 23.49], [9.627, 10.276, 21.963], [9.627, 1.21, 23.49], [0.874, 6.142, 21.674], [5.902, 0.929, 17.905], [1.312, 3.916, 17.34], [2.326, 2.469, 19.546], [2.767, 3.001, 16.564], [2.627, 3.656, 23.44], [0.876, 2.361, 23.067], [10.148, 10.349, 15.655], [6.597, 2.243, 14.841], [1.33, 7.081, 15.094], [1.321, 0.405, 15.753], [4.564, 9.675, 17.646], [0.981, 8.916, 17.805], [6.018, 4.931, 19.838], [10.17, 2.288, 19.247], [5.205, 0.546, 15.735], [7.852, 3.476, 14.253], [1.896, 8.125, 16.446], [9.01, 5.753, 15.818], [4.352, 4.214, 13.668], [5.522, 5.194, 14.64], [2.778, 6.04, 18.445], [3.327, 7.124, 17.04], [6.636, 6.428, 17.158], [5.21, 2.55, 13.684], [2.265, 1.515, 13.026], [8.606, 0.194, 16.481], [2.949, 3.181, 12.388], [8.808, 5.117, 14.278], [4.993, 8.261, 15.367]]}, "run_times": ["melt and quench of 2 cells with the learned potential PET-MAD, 64 runs (167 atoms): 2,276 to 6,122 s each on 4 vCPUs (AMD EPYC, Intel Xeon).", "r²SCAN relaxation, 128 runs (167 atoms): 87 to 890 s each on 16 vCPUs (AMD EPYC, Intel Xeon).", "HSE06 single point, 4 runs (167 atoms): 673 to 1,024 s each on 16 vCPUs (AMD EPYC, Intel Xeon)."]}